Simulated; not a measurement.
{"formula": "Li4HfS4", "space_group": "C2/m", "property": "orbital make-up of the electronic states", "method": {"name": "r²SCAN, with Löwdin's projections of the states", "program": "our DFT code", "known_error": "In our tests on 61 crystals, our DFT code and VASP agreed within 0.05 eV on a centre and 1 point on a share nine times in ten, but another choice of orbitals often changes a share by 10 to 60% of itself, and typically moves a centre by 0.1 eV, or by 0.3 for an early metal's d and 0.7 for a metal's p."}, "notes": ["Our DFT code projects the states on free atoms' orbitals, made orthogonal by Löwdin's method, and our own script averages over energy, so counts and shares are approximate.", "A shell's centre is the mean energy of the middle 80% of its filled states, over all its element's atoms, and its marks are the means around their 10% and 90% points. Its count includes its share of the bonds, so a formally empty shell has one too.", "Energies are from the valence-band top, and states are counted down to −17 eV. A shell may have gaps between its marks, so its centre is a mean and needn't be a level. Weight in a distant band can pull a mark far out, and the centre too.", "The shares of the highest filled and the lowest empty state are means over any states that are degenerate with them. Those within 0.3 eV can differ, since a flatter band nearby can outweigh that state.", "The rest of the states lies in shells that aren't named, such as most elements' outer s, or in no orbital, as between the atoms. Most metals' empty p shells aren't projected on, so their neighbours' counts and shares take in part of that weight.", "These states are calculated without spin–orbit coupling, which would split Hf 5d.", "The remaining notes are on the crystal's structure and ground state.", "The gap in r²SCAN is typically 20 to 30% too narrow, by our tests."], "values": {"filled_shells": {"Hf 5d": {"electrons_per_atom": 2.6, "centre_eV": null, "lower_mark_eV": null, "upper_mark_eV": -1.6}, "S 3p": {"electrons_per_atom": 5.1, "centre_eV": -2.06, "lower_mark_eV": -3.6, "upper_mark_eV": -0.7}}, "shares_within_0.3_eV_of_the_valence_band_top_percent": {"S 3p": 97, "Hf 5d": 1, "the rest": 2}, "shares_within_0.3_eV_of_the_conduction_band_bottom_percent": {"Hf 5d": 77, "S 3p": 13, "the rest": 10}, "shares_of_the_highest_filled_state_percent": {"S 3p": 99, "the rest": 1}, "shares_of_the_lowest_empty_state_percent": {"Hf 5d": 78, "S 3p": 10, "the rest": 11}}, "structure": {"cell": {"a": 12.432, "b": 3.709, "c": 9.191, "beta": 125.97}, "sites": [["Li", "4i", 0.2073, 0, 0.8165], ["Li", "4i", 0.3495, 0, 0.6226], ["Hf", "2a", 0, 0, 0], ["S", "4i", 0.229, 0, 0.2976], ["S", "4i", 0.424, 0, 0.116]], "relaxed_in": "r²SCAN", "starting_structure": "a calculated one from the Alexandria database"}, "ground_state": {"method": "r²SCAN", "program": "our DFT code", "energy_above_hull_meV_per_atom": 42, "magnetic_order": "none"}, "notes_on_the_results": {"notes": ["Part of Hf 5d lies far down, among the s bands, which pull its lower mark down to −11.3 eV, and can pull its centre too, which comes out at −3.70 eV, so neither is given as a value."]}, "run_times": {"this_property": ["Our DFT code, r²SCAN single point with density of states (9 atoms, 7×7×7 k-mesh, 16×16×16 k-mesh for the density of states): 36 s on 16 vCPUs (Intel Xeon)."]}}